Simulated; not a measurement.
{"formula": "TiFe6P4", "space_group": "P-6m2", "property": "magnetocrystalline anisotropy and orbital moments", "method": {"name": "r²SCAN with spin–orbit coupling, in the projected form, by second variation, summed by tetrahedra, without the spins' canting", "program": "dft", "known_error": "On 20 ferromagnetic metals in our tests, given their measured structures and orders, it had the measured easy direction for 16 and the anisotropy constant within a factor of two for 10, but another order can reverse its sign. r²SCAN has no unique form for spins that can tilt. On 60 random magnets with small cells, in the DFT code but with smearing, older PAW data and coarser k-meshes, the spin–orbit part in its multicollinear form, which we trust less, differed from the projected form's by a median of 21%, and had the other sign for 6."}, "notes": ["The anisotropy is for 0 K, and includes the dipolar energy. We haven't tested the orbital moments against measurements.", "The remaining notes are on the crystal's structure and ground state.", "r²SCAN puts the magnetic metals Cr, Fe and Co too low in energy beside many of their compounds, so one that has been made can seem unstable, most of all where that element is among its competing phases.", "r²SCAN can give a metal moments that are too large, or that the real one lacks, and can choose the wrong order."], "caution": "The crystal's structure or ground state is in some doubt; see the notes after the results.", "structure": {"cell": {"a": 6.518, "c": 3.476}, "sites": [["Ti", "1a", 0, 0, 0], ["Fe", "3j", 0.5408, 0.4592, 0], ["Fe", "3k", 0.2011, 0.7989, 0.5], ["P", "1c", "1/3", "2/3", 0], ["P", "3k", 0.8213, 0.1787, 0.5]], "relaxed_in": "r²SCAN", "starting_structure": "a guess, made by putting other elements into another crystal's structure, and relaxing or resizing it with learned potentials"}, "values": {"anisotropy_constant_MJ_per_m3": -0.11, "anisotropy_energy_meV_per_magnetic_atom": -0.015, "easy_plane_at_right_angles_to": "c", "direction_is_clear_of_the_k_point_error": true, "orbital_moments_μB": {"spins along c": {"Ti": -0.006, "Fe1": 0.045, "Fe2": 0.022}, "spins along a": {"Ti": -0.003, "Fe1": 0.041, "Fe2": 0.031}}}, "ground_state": {"method": "r²SCAN", "program": "dft", "energy_above_hull_meV_per_atom": 56, "magnetic_order": "antiferromagnetic"}, "notes_on_the_results": {"notes": ["In the calculated order, spins are parallel out to 2.59 Å, and opposed in half of the Fe1–Fe2 pairs at 2.69 Å and in all of the Fe1–Fe1 pairs at 3.48 Å. An element's sites are numbered as they come in the structure. The real crystal's pattern can be another.", "Spin–orbit coupling is added to the collinear state by second variation. In r²SCAN the spin moments within atomic spheres are Ti ±0.38, Fe1 ±2.12, Fe2 ±1.24 μB. The magnetic atoms are taken to be those of Fe1 and Fe2.", "The spins lie in the plane at right angles to c. Along c they cost 0.0149 meV per magnetic atom more, so K = −0.112 MJ/m³, to within about 0.011 from the k-points and how they are summed.", "In meV per magnetic atom, the energy along a less that along c is made of +0.0130 from spin–orbit coupling in second variation with smearing, +0.0029 from removing the smearing and −0.0309 from the dipolar fields between the atoms (without a sample's shape). Half the change in each element's spin–orbit energy is Ti +0.0011, Fe +0.0151, P −0.0032. That splits what two elements cause together equally between them, and would add up to the first part if second order were exact.", "Orbital moments are means over a site's atoms, projected on orthogonalised (Löwdin) atomic orbitals, in second variation, and positive where parallel to the atom's spin.", "The dipolar part is summed over the spin density of the run without spin–orbit coupling. It leaves out each atom's field on itself, taking an atom to be all the points that lie nearest to it. With touching spheres as the atoms, it would be −0.0307 meV per magnetic atom, in place of −0.0309.", "In its projected form, r²SCAN sees the spin density only along the direction that is being tested, so a tilt of the spins away from that direction has no exchange field. Symmetry lets the spins cant when they lie along some of these directions. The projected form leaves out the energy of that canting, which can exceed the whole anisotropy, and reverse its sign.", "The finest k-mesh has 1,440 points. The directions' energies are summed on it by tetrahedra, which have no smearing but converge more slowly with the k-mesh. The density, the spin and orbital moments and the elements' shares have a Gaussian smearing of 0.1 eV. The PAW data and the cutoff, of 561 eV, are the defaults of the DFT code.", "The remaining notes are on the crystal's structure and ground state.", "In its magnetic order, a distortion shifts atoms by up to 0.04 Å, which is averaged out in the structure that is given."]}, "run_times": {"this_property": ["r²SCAN single point (22 atoms, 180 k-points, spin-polarised): 28 s on 8 vCPUs (Intel Xeon).", "NumPy and SciPy, dipolar sum over the spin density: 7 s on 8 vCPUs (Intel Xeon).", "r²SCAN single point with force-theorem magnetic anisotropy, continued from the converged state (22 atoms, 180 k-points, 1,440-point k-mesh for the non-self-consistent bands, spin-polarised): 7.9 min on 8 vCPUs (Intel Xeon).", "Together these used 68 vCPU-minutes."]}}